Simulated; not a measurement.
{"formula": "Bi14O20(SeO4)", "space_group": "P1", "property": "band gap under pressure", "method": {"name": "r²SCAN, from cells of slightly less and more volume with the shape and atoms relaxed, at 0 K", "program": "dft", "known_error": "In our tests of r²SCAN on nine mostly stiff crystals without moments, the gap's dE/d ln V was on average 1.0 eV from the measured one and its dE/dP 7 meV per GPa, though a soft crystal's error per GPa can be many times that."}, "notes": ["The slopes leave out spin–orbit coupling, which can change them.", "The remaining notes are on the crystal's structure and ground state.", "With spin–orbit coupling a gap in r²SCAN is usually too narrow, so it needn't be nearer the real one than the gap without."], "caution": "Some of these results are doubtful; see the notes after them.", "structure": {"cell": {"a": 8.755, "b": 8.754, "c": 10.58, "alpha": 65.84, "beta": 65.64, "gamma": 89.68}, "sites": [["Bi", "1a", 0, 0, 0], ["Bi", "1a", 0.0261, 0.4923, 0.6618], ["Bi", "1a", 0.1148, 0.9327, 0.3511], ["Bi", "1a", 0.195, 0.4067, 0.9978], ["Bi", "1a", 0.2485, 0.8349, 0.6611], ["Bi", "1a", 0.3363, 0.3382, 0.3228], ["Bi", "1a", 0.4034, 0.8052, 0.0038], ["Bi", "1a", 0.5328, 0.7496, 0.3191], ["Bi", "1a", 0.5975, 0.2137, 0.9991], ["Bi", "1a", 0.6787, 0.7162, 0.6656], ["Bi", "1a", 0.7429, 0.1468, 0.3222], ["Bi", "1a", 0.8096, 0.6212, 0.9772], ["Bi", "1a", 0.9036, 0.0599, 0.6654], ["Bi", "1a", 0.9375, 0.5533, 0.3202], ["Se", "1a", 0.4727, 0.3047, 0.6339], ["O", "1a", 0.0068, 0.8783, 0.8196], ["O", "1a", 0.0722, 0.5804, 0.816], ["O", "1a", 0.0883, 0.3988, 0.4189], ["O", "1a", 0.1357, 0.7681, 0.1738], ["O", "1a", 0.1605, 0.0331, 0.5096], ["O", "1a", 0.2257, 0.7324, 0.5079], ["O", "1a", 0.2671, 0.2491, 0.6884], ["O", "1a", 0.2891, 0.2733, 0.1692], ["O", "1a", 0.349, 0.6495, 0.9065], ["O", "1a", 0.4697, 0.6052, 0.154], ["O", "1a", 0.4694, 0.9471, 0.1637], ["O", "1a", 0.4985, 0.4522, 0.6872], ["O", "1a", 0.5518, 0.1386, 0.7086], ["O", "1a", 0.5748, 0.387, 0.4425], ["O", "1a", 0.5854, 0.9028, 0.4181], ["O", "1a", 0.6457, 0.2768, 0.1508], ["O", "1a", 0.7072, 0.8192, 0.8223], ["O", "1a", 0.7678, 0.518, 0.8181], ["O", "1a", 0.7994, 0.7849, 0.1483], ["O", "1a", 0.8477, 0.1564, 0.9055], ["O", "1a", 0.8627, 0.9763, 0.5076], ["O", "1a", 0.9225, 0.6751, 0.5075], ["O", "1a", 0.9592, 0.0896, 0.1767], ["O", "1a", 0.9791, 0.4582, 0.1481]], "relaxed_in": "r²SCAN", "starting_structure": "a guess, made by putting other elements into another crystal's structure, and relaxing or resizing it with learned potentials"}, "values": {"gap_slope_with_pressure_meV_per_GPa": -54.8, "gap_slope_with_log_volume_eV": 2.72, "least_direct_gap_slope_with_log_volume_eV": 2.72, "hydrostatic_bulk_modulus_GPa": 49.6}, "ground_state": {"method": "r²SCAN", "program": "dft", "energy_above_hull_meV_per_atom": 0, "band_gap_eV": 3.17, "band_gap_with_spin_orbit_eV": 2.83, "magnetic_order": "none"}, "notes_on_the_results": {"notes": ["With 2% less and more volume (steps of 0.02 in ln V), and the shape and atoms relaxed, the pressure changes by +1.09 and −0.89 GPa, which is a bulk modulus of 49.6 GPa. Each 1% of volume changes a by 0.39%, b by 0.40% and c by 0.28%, and the angles too.", "The r²SCAN gap changes by −55 meV when squeezed and by +54 meV when stretched, so dE/d ln V is 2.72 eV and dE/dP is −54.8 meV per GPa.", "The gap stays direct, so the least direct gap has nearly the same slope.", "Its elastic constants didn't settle whether the structure is mechanically stable, and these results are for it with its symmetry kept.", "The remaining notes are on the crystal's structure and ground state.", "The ground state's band edges weren't searched for again with spin–orbit coupling, so its gap with that may be too wide.", "Without spin–orbit coupling, a wide gap in r²SCAN of an oxide of Bi is typically within about 10% of the measured edge of absorption."]}, "run_times": {"this_property": ["r²SCAN relaxation in a fixed cell, 9 runs (39 atoms, 72 k-points): from 1.8 min (1 step) to 7.9 min (9 steps) on 16 vCPUs (AMD EPYC), summing to 52 min.", "r²SCAN single point with band energies, 3 runs (39 atoms, 3×3×3 k-mesh, bands at 65 k-points): 85 to 92 s each on 16 vCPUs (AMD EPYC), summing to 4.4 min.", "Together these used 15 vCPU-hours."]}}